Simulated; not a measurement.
{"formula": "HfZrNi2Sn2", "space_group": "Pm", "property": "Mössbauer parameters", "of": {"nucleus": "119Sn"}, "method": {"name": "r²SCAN", "program": "dft", "known_error": "In our tests its isomer shifts missed 27 measured ones by 0.12 mm/s on average, and its splittings were typically a quarter off, and too large for tin(II)."}, "notes": ["The parameters are for atoms at rest. Velocities are for the γ ray of 23.87 keV. The splitting has the sign of eQVzz, for the excited level's tabulated quadrupole moment Q of −132 mb (Stone, IAEA, INDC(NDS)-0833, 2021). A site's number counts its element's sites in the structure's order.", "The isomer shift is against CaSnO₃ or SnO₂, from the density at the nucleus by a straight line that is fitted to the measured shifts of 27 sites. How well it ranks similar crystals hasn't been tested.", "Spin–orbit coupling is left out, which can move the gradients at and beside Hf and Sn. In our tests it moved some heavy elements' by next to nothing, and Bi's in Bi₂Se₃ by over half.", "The remaining notes are on the crystal's structure and ground state.", "In an intermetallic compound, boride, carbide or silicide of a transition metal, the gap in r²SCAN can be too wide as well as too narrow."], "structure": {"cell": {"a": 8.62, "b": 4.31, "c": 12.93, "beta": 109.47}, "sites": [["Hf", "1a", 0, 0, 0], ["Hf", "1a", 0.2501, 0, 0.5], ["Hf", "1a", 0.5, 0, 0.9996], ["Hf", "1b", 0.125, 0.5, 0.75], ["Zr", "1a", 0.7498, 0, 0.4998], ["Zr", "1b", 0.375, 0.5, 0.2497], ["Zr", "1b", 0.6251, 0.5, 0.7498], ["Zr", "1b", 0.875, 0.5, 0.25], ["Ni", "1a", 0.0639, 0, 0.6256], ["Ni", "1a", 0.3117, 0, 0.1236], ["Ni", "1a", 0.5614, 0, 0.6247], ["Ni", "1a", 0.8121, 0, 0.1237], ["Ni", "1b", 0.1877, 0.5, 0.3757], ["Ni", "1b", 0.4367, 0.5, 0.8753], ["Ni", "1b", 0.6876, 0.5, 0.3749], ["Ni", "1b", 0.9388, 0.5, 0.8754], ["Sn", "1a", 0.125, 0, 0.2499], ["Sn", "1a", 0.374, 0, 0.7502], ["Sn", "1a", 0.6244, 0, 0.2489], ["Sn", "1a", 0.8766, 0, 0.7506], ["Sn", "1b", 0.0017, 0.5, 0.5009], ["Sn", "1b", 0.2497, 0.5, 0.9992], ["Sn", "1b", 0.4988, 0.5, 0.4999], ["Sn", "1b", 0.7498, 0.5, 0.9996]], "relaxed_in": "r²SCAN", "starting_structure": "a calculated one from the Open Quantum Materials Database"}, "values": {"sites": {"Sn1": {"isomer_shift_mm_per_s": 1.5, "quadrupole_splitting_mm_per_s": -0.08, "Vzz_1e21_V_per_m2": 0.92, "asymmetry": 0.02, "Vzz_axis": "at 53° to its shortest bond (to Ni)"}, "Sn2": {"isomer_shift_mm_per_s": 1.47, "quadrupole_splitting_mm_per_s": -0.08, "Vzz_1e21_V_per_m2": 0.89, "asymmetry": 0.74, "Vzz_axis": "at 83° to its shortest bond (to Ni)"}, "Sn3": {"isomer_shift_mm_per_s": 1.51, "quadrupole_splitting_mm_per_s": 0.06, "Vzz_1e21_V_per_m2": -0.7, "asymmetry": 0.55, "Vzz_axis": "along a"}, "Sn4": {"isomer_shift_mm_per_s": 1.49, "quadrupole_splitting_mm_per_s": -0.09, "Vzz_1e21_V_per_m2": 1.05, "asymmetry": 0.15, "Vzz_axis": "towards a neighbouring Ni"}, "Sn5": {"isomer_shift_mm_per_s": 1.48, "quadrupole_splitting_mm_per_s": -0.08, "Vzz_1e21_V_per_m2": 0.96, "asymmetry": 0.26, "Vzz_axis": "towards a neighbouring Ni"}, "Sn6": {"isomer_shift_mm_per_s": 1.45, "quadrupole_splitting_mm_per_s": -0.07, "Vzz_1e21_V_per_m2": 0.81, "asymmetry": 0.43, "Vzz_axis": "along b"}, "Sn7": {"isomer_shift_mm_per_s": 1.49, "quadrupole_splitting_mm_per_s": 0.08, "Vzz_1e21_V_per_m2": -0.94, "asymmetry": 0.43, "Vzz_axis": "at 23° to its shortest bond (to Ni)"}, "Sn8": {"isomer_shift_mm_per_s": 1.47, "quadrupole_splitting_mm_per_s": 0.08, "Vzz_1e21_V_per_m2": -0.9, "asymmetry": 0.3, "Vzz_axis": "at 55° to its shortest bond (to Ni)"}}, "mean_isomer_shift_mm_per_s": 1.48}, "ground_state": {"method": "r²SCAN", "program": "dft", "energy_above_hull_meV_per_atom": 0, "magnetic_order": "none"}, "notes_on_the_results": {"notes": ["By Löwdin's projections, Sn4's valence shell holds 1.35 s and 3.26 p electrons, of which the p orbital along the axis of Vzz holds 1.08 electrons, and the two across it 1.09 each on average; Sn5's valence shell holds 1.35 s and 3.26 p electrons, of which the p orbital along the axis of Vzz holds 1.08 electrons, and the two across it 1.09 each on average; Sn7's valence shell holds 1.35 s and 3.26 p electrons, of which the p orbital along the axis of Vzz holds 1.09 electrons, and the two across it 1.09 each on average. These counts move charge from anions to cations, so they compare only between sites with like neighbours, and to about 0.03 electron. In our tests an imbalance of under 0.2 electron followed the gradient poorly. In a few test crystals an s electron was worth about +3.6 mm/s of shift, and a p electron −0.4."]}, "run_times": {"this_property": ["r²SCAN single point with electric field gradients (24 atoms, 100 k-points): 64 s on 16 vCPUs (AMD EPYC).", "r²SCAN single point (24 atoms, 100 k-points): 74 s on 16 vCPUs (AMD EPYC).", "Together these used 37 vCPU-minutes."]}}